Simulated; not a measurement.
{"formula": "RbOsOBr4", "space_group": "C2/m", "property": "magnetic ground state among collinear orders", "method": {"name": "r²SCAN+rVV10", "program": "dft", "known_error": "On insulators without a U in our tests, it told rightly whether a magnet has a net moment or is an antiferromagnet in 124 of 135, missed measured ordered moments by 0.4 μB on average, and gave an order to 9 of 22 that really have none. Its competing phases and elements may have used any of our builds. Put on one zero, their energies agreed within 0.13 meV per atom in nine of ten, but about one magnetic run in fifty ended in another state."}, "notes": ["The moments are spins alone, and a site's is that within a sphere whose radius is about 0.4 of its atom's shortest bond. That holds only a third to three quarters of a 4d or 5d ion's spin.", "A label such as Br1 counts that element's sites, in the structure's order.", "Without a U, the gap in r²SCAN+rVV10 of a compound with moments on an open d shell can be several times too narrow."], "caution": "Some of these results are doubtful; see the notes after them.", "values": {"magnetic_order": "antiferromagnetic", "kind_of_order_is_decided_in_this_method": true, "net_moment_μB_per_formula_unit": 0.0, "site_moments_μB": {"Os": [0.91, -0.91], "Br1": [0.03, -0.03], "Br2": [0.06, -0.06]}, "list_of_orders": [{"order": "the ground state's order (spins opposed in all of the Os–Os pairs at 3.76 Å, half at 6.75 Å and none at 7.90 Å)", "energy_meV_per_magnetic_atom": -57}, {"order": "spins opposed in all of the Os–Os pairs at 3.76 Å, half at 6.75 Å and all at 7.90 Å", "energy_meV_per_magnetic_atom": -56}, {"order": "spins opposed in none of the Os–Os pairs at 3.76 Å, all at 6.75 Å and none at 7.90 Å (0.4 μB on Os)", "energy_meV_per_magnetic_atom": -1.0}, {"order": "parallel spins (0.3 μB on Os)", "energy_meV_per_magnetic_atom": 0}]}, "structure": {"cell": {"a": 12.967, "b": 3.764, "c": 7.9, "beta": 108.75}, "sites": [["Rb", "2a", 0, 0, 0], ["Os", "2d", 0, 0.5, 0.5], ["O", "2c", 0, 0, 0.5], ["Br", "4i", 0.3507, 0, 0.2031], ["Br", "4i", 0.3588, 0, 0.6507]], "relaxed_in": "r²SCAN+rVV10", "starting_structure": "a calculated one from the Open Quantum Materials Database"}, "ground_state": {"method": "r²SCAN+rVV10", "program": "dft", "energy_above_hull_meV_per_atom": 30}, "notes_on_the_results": {"notes": ["By their coarse meshes of k-points, the list's energies can be several meV off.", "Spins are opposed in all of the Os–Os pairs at 3.76 Å. The spins form alternating (110) layers, 3.6 Å apart. The pairs that O bridges at over 140° are Os–O–Os at 3.76 Å (180°), all opposed.", "This is the lowest state found from 18 collinear starts. The list's distances and energies, per Os, are from rougher runs with fewer k-points, on one structure close to the final one. With the two compared states relaxed and with the full k-points, this state lies 11.4 meV per Os below parallel spins. The list leaves out further states, from +3.0 up.", "Its bands and formation energy have no values with spin–orbit coupling, since the run with it ended with other moments than the run without, which may or may not be the coupling's doing.", "The sizes of their spin moments in μB with the coupling, and in brackets without it, are: Os 0.00 (0.91).", "The ground state leaves out spin–orbit coupling, which is strong on Os, and can change or remove the moments, and with them the order and any gap."]}}